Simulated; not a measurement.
{"formula": "Pd3Bi2P", "space_group": "Cmcm", "property": "optical response and colour of a metal", "method": {"name": "r²SCAN", "program": "dft", "known_error": "In our tests on 21 metals, its reflectance near 633 nm missed the measured one by 4 percentage points in the median, but by 19 to 28 in copper, TiN and AuAl₂, and in an earlier test by 38 in VN."}, "notes": ["The spectrum is that of independent particles, without local fields or spin–orbit coupling. The free electrons' damping isn't calculated, but taken as 0.1 eV. The transitions between bands are smeared by 0.1 eV, and their lifetimes, which would smooth peaks and dips, are left out.", "A reflectance is a flat surface's at normal incidence, and the colour is that of its mirror reflection in daylight. They and ε are means over polarisations. The film is free-standing and has that mean ε, and the sunlight is AM1.5G. The sphere is far smaller than the wavelength, and a value for a range is a mean over photon energy.", "The lowest plasmon is taken as the first energy at which ε₁ rises through zero with an ε₂ under 2, or under 5 if that zero is sharp. The strongest peak of energy loss can lie far higher. Over 8 eV ε₁ often grazes zero, so the plasmon can be many eV wide, and another zero could have counted. Its energy hasn't been tested against measurement."], "values": {"unscreened_plasma_energy_of_free_electrons_eV": 4.04, "least_unscreened_plasma_energy_over_polarisations_eV": 3.74, "polarisation_of_plasmon_and_onset": "along b", "lowest_plasmon_eV": 12.27, "interband_onset_eV": null, "reflectance_percent": {"450 nm": 59, "550 nm": 63, "633 nm": 60, "650 nm": 60}, "permittivity_at_633_nm": {"ε1": -4.0, "ε2": 24}, "interband_ε2": {"0.5 eV": 73, "0.75 eV": 48, "1 eV": 45, "1.25 eV": 39, "1.5 eV": 30, "2 eV": 24, "3 eV": 12, "5 eV": 7.4}, "plasmonic_quality_−ε1/ε2_at_633_nm": 0.17, "colour_CIELAB": {"L*": 83, "a*": -3, "b*": 3, "C*": 4}, "sunlight_absorbed_by_an_opaque_piece_percent": 35, "daylight_through_a_10_nm_film_percent": 19, "width_of_hyperbolic_range_eV": 0.0, "absorption_of_a_small_sphere_in_water_um2_per_um3": {"400 to 700 nm": 15, "700 to 1350 nm": 4.3}, "mean_interband_ε2_from_800_to_2500_nm": 45}, "structure": {"cell": {"a": 11.392, "b": 7.909, "c": 5.577}, "sites": [["Pd", "4c", 0, 0.0599, 0.25], ["Pd", "8e", 0.3725, 0, 0], ["Bi", "8g", 0.1757, 0.8283, 0.25], ["P", "4c", 0, 0.3463, 0.25]], "relaxed_in": "r²SCAN", "starting_structure": "a calculated one from the Alexandria database"}, "ground_state": {"method": "r²SCAN", "program": "dft", "energy_above_hull_meV_per_atom": 102, "magnetic_order": "none"}, "notes_on_the_results": {"notes": ["The free electrons' plasma energy is 4.04 eV (3.7 along a, 4.3 along b and 4.0 along c). The plasmon is given for light polarised along b, where the crystal conducts best. With the transitions between bands, the lowest plasmon lies at 12.27 eV, where that polarisation's ε₁ rises through zero and ε₂, with the free electrons' part, is 1.8.", "For light polarised along b, the ε₂ of the transitions between bands is already over 1 at 0.3 eV, the lowest energy that is looked at, so no onset is given. A clear window, in which it stays under 1 just above the plasmon, is looked for only where the plasmon lies under 5 eV.", "At 633 nm, depending on the polarisation, it reflects 58% along a, 63% along b and 59% along c, a contrast of 4 points by the unrounded values.", "The absorption of a small sphere of it in water has no strong, clear peak between 0.5 and 5 eV, but rises to 71 μm² per μm³ by 5 eV. The sphere's plasmon needs ε₁ near −3.5 and a small ε₂.", "The remaining notes are on the crystal's structure and ground state.", "The crystal's relaxation began in space group C2/c with 12 atoms in the primitive cell, and ended within 0.03 Å of the higher symmetry of space group Cmcm."]}, "run_times": {"this_property": ["r²SCAN single point with independent-particle optics (12 atoms, 240 k-points, 120-point k-mesh for the optics, 192 bands, k·p interpolation between the k-points): 30 s on 16 vCPUs (AMD EPYC)."]}}